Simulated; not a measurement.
{"material": "amorphous In₆₆Al₂₀Zn₁₄ oxide", "family": "amorphous oxide semiconductors", "design": {"base": "In", "second": "Zn", "second_percent": 14, "third": "Al", "third_percent": 20, "fourth": null, "fourth_percent": 0}, "nominal_atomic_percent": {"Al": 8.23, "In": 27.16, "O": 58.85, "Zn": 5.76}, "method": "One cell of this glass, which learned potentials quenched from the melt and DFT then relaxed. One cell's values scatter about the glass's. Springs kept the hot anions from pairing. So fast a quench leaves more disorder than a real glass has, and the composition may really crystallise or unmix. VASP then calculated the cells in r²SCAN+rVV10 at one k-point, without spin. A cell counts as relaxed if no force is over 0.15 eV/Å. A learned potential proposes how the ions follow a strain or a field, and directions in which it slides are pinned. That can leave one cell's modulus a fifth too high. The moduli are Voigt's averages, an upper bound. Neighbours are counted within 1.32 times the cation's usual distance to its three nearest anions, and their means are over the cations. The mean bond length averages each kind of bond's median. The formation energy is from the elements' crystals and molecules, whose runs had their own cutoff and k-meshes, with no correction. The electrons' responses are plain r²SCAN's. ε∞ is from our DFT code, by perturbation theory on a 3×3×3 mesh, with the cells as VASP had relaxed them. The ions' part of κ is VASP's, with Born charges from a finite field at one k-point. The spectrum is VASP's, of independent electrons on a 3×3×3 mesh, with the empty bands raised by HSE06's shift. Tauc's line is fitted where α is 30,000 to 200,000 per cm, and no gap is given where it ends well below the cells' lowest transitions. The index is at 633 nm, from our DFT code's ε∞, with that spectrum's dispersion.", "check_against_measurements": {"summary": "Against measurements on dense films and bulk glasses of oxides and oxynitrides, this method's mean error, and its root-mean-square error in a change, were: density 1% low and 5% (45 cases); Young's modulus 18% low and 21% (29 cases); index 1% high and 3% (34 cases); dielectric constant κ 3% low and 37% (76 cases); Tauc gap 13% low and 23% (31 cases, and 1 with no value). Over amorphous materials of all sorts, they were 1% high and 2% for 50 bond lengths, and 1% high and 13% for 53 coordination numbers. No formation energy or thermal conductivity was compared. Those cases had ε∞ from VASP's finite field at one k-point, so the index and κ with our DFT code's ε∞ haven't been compared with measurements.", "properties": {"density": {"bar": "met", "least_change_taken_as_resolved": "12%"}, "Young's modulus": {"bar": "missed, with an error in a change of 21% (23% among films), against a bar of 11% and 64% for predicting no change", "least_change_taken_as_resolved": "26%"}, "refractive index": {"bar": "missed, with an error in a change of 4.1% among films, against a bar of 3.5% and 19% for predicting no change", "least_change_taken_as_resolved": "7%"}, "dielectric constant κ": {"bar": "missed, with an error in a change of 37% (45% among films), against a bar of 15% and 90% for predicting no change", "least_change_taken_as_resolved": "57%"}, "mean bond length": {"bar": "missed, with an error in a change of 2.7% among films, against a bar of 2% and 22% for predicting no change", "least_change_taken_as_resolved": "4%"}, "mean coordination number": {"bar": "missed, with an error in a change of 13% (15% among films), against a bar of 10% and 69% for predicting no change", "least_change_taken_as_resolved": "17%"}}}, "atoms_in_the_cell": {"Al": 8, "In": 28, "O": 60, "Zn": 6}, "density_g_per_cm3": 6.357, "youngs_modulus_gpa": 116.437, "mean_coordination": 5.524, "mean_bond_length_angstrom": 2.1, "formation_energy_ev_per_atom": -2.033, "static_dielectric_constant": 16.036, "refractive_index": 2.114, "bulk_modulus_gpa": 123.919, "shear_modulus_gpa": 43.337, "electronic_dielectric_constant": 4.245, "hse06_gap_between_levels_at_gamma_ev": 2.318, "failures": [], "structure_from_the_learned_potential": {"cubic_cell_side_angstrom": 10.804, "positions_angstrom": {"Al": [[3.408, 9.342, 0.806], [3.218, 7.829, 9.031], [0.587, 10.264, 9.789], [8.147, 6.12, 8.449], [6.027, 0.25, 0.132], [10.042, 0.407, 6.905], [6.827, 4.511, 10.188], [0.665, 2.07, 3.981]], "In": [[1.1, 1.594, 0.841], [6.103, 7.794, 10.77], [6.35, 2.794, 7.687], [6.618, 10.461, 8.223], [4.278, 10.023, 5.818], [6.042, 9.296, 3.087], [7.858, 5.321, 5.266], [5.769, 5.349, 2.694], [1.062, 5.651, 5.91], [3.036, 7.356, 3.956], [0.655, 7.638, 1.232], [8.178, 8.879, 6.144], [2.343, 2.453, 6.393], [10.69, 7.723, 8.464], [6.944, 2.433, 1.979], [9.895, 3.755, 7.674], [3.864, 1.561, 2.741], [8.42, 7.217, 2.621], [9.276, 10.533, 3.416], [4.129, 3.353, 0.049], [0.958, 4.96, 9.933], [1.853, 4.641, 2.639], [6.559, 1.335, 4.887], [5.314, 7.033, 6.402], [9.555, 4.36, 1.67], [3.115, 0.09, 8.735], [3.654, 4.92, 8.007], [8.894, 1.899, 10.086]], "O": [[10.735, 1.761, 5.59], [10.197, 0.367, 0.03], [6.069, 8.965, 6.815], [2.632, 2.954, 1.556], [5.157, 9.823, 1.265], [8.669, 7.329, 4.707], [8.175, 9.233, 2.116], [7.603, 0.777, 0.905], [5.504, 2.892, 3.485], [7.968, 3.534, 0.488], [9.918, 1.8, 8.155], [7.029, 1.502, 9.245], [4.106, 7.968, 10.576], [7.251, 6.244, 9.999], [10.655, 3.282, 0.14], [3.237, 5.966, 5.946], [2.559, 8.322, 2.051], [2.684, 3.906, 9.515], [2.35, 9.295, 4.773], [5.857, 5.63, 4.771], [5.619, 4.62, 0.798], [2.678, 0.518, 6.73], [9.724, 6.382, 1.322], [0.263, 10.035, 7.997], [5.143, 1.726, 0.918], [4.877, 0.214, 4.0], [5.398, 3.916, 9.179], [0.518, 7.57, 6.419], [10.73, 8.821, 2.874], [1.502, 5.748, 0.942], [0.06, 3.551, 3.173], [7.966, 4.959, 3.063], [6.334, 7.302, 2.066], [1.302, 4.054, 7.215], [4.505, 6.734, 8.328], [8.329, 1.765, 3.546], [3.703, 5.356, 3.242], [4.24, 3.428, 6.623], [3.225, 9.008, 7.637], [1.571, 1.048, 9.672], [7.963, 4.146, 8.671], [10.513, 8.683, 10.399], [4.92, 0.002, 9.542], [0.33, 0.797, 2.841], [2.662, 0.129, 1.632], [8.368, 10.712, 7.138], [1.145, 6.296, 3.919], [2.37, 2.46, 4.266], [1.765, 6.772, 8.965], [4.848, 8.232, 4.572], [8.701, 7.769, 7.931], [7.1, 9.53, 10.14], [5.6, 0.916, 6.723], [7.045, 5.989, 7.054], [10.048, 5.617, 8.756], [7.456, 3.055, 5.898], [2.212, 9.397, 10.145], [9.805, 4.623, 5.766], [10.105, 9.957, 5.395], [7.394, 10.133, 4.485]], "Zn": [[1.613, 9.963, 3.077], [1.515, 9.366, 6.531], [10.637, 8.042, 4.646], [9.183, 2.878, 4.91], [8.788, 9.769, 0.34], [4.317, 4.425, 4.956]]}}, "structure_relaxed_by_dft": {"cubic_cell_side_angstrom": 10.771, "positions_angstrom": {"Al": [[3.402, 9.319, 0.8], [3.207, 7.809, 9.008], [0.583, 10.233, 9.756], [8.131, 6.103, 8.429], [6.018, 0.259, 0.138], [10.013, 0.418, 6.883], [6.806, 4.497, 10.164], [0.678, 2.064, 3.983]], "In": [[1.096, 1.586, 0.839], [6.089, 7.773, 10.727], [6.314, 2.798, 7.664], [6.591, 10.433, 8.196], [4.265, 9.986, 5.796], [6.026, 9.267, 3.072], [7.832, 5.309, 5.246], [5.746, 5.349, 2.689], [1.054, 5.633, 5.893], [3.037, 7.326, 3.944], [0.67, 7.609, 1.214], [8.161, 8.854, 6.122], [2.329, 2.446, 6.404], [10.66, 7.701, 8.428], [6.913, 2.45, 1.987], [9.841, 3.73, 7.629], [3.85, 1.557, 2.74], [8.407, 7.2, 2.603], [9.248, 10.508, 3.394], [4.107, 3.329, 0.043], [0.945, 4.926, 9.893], [1.846, 4.625, 2.638], [6.551, 1.324, 4.888], [5.296, 7.006, 6.387], [9.53, 4.346, 1.663], [3.105, 0.088, 8.691], [3.623, 4.92, 7.987], [8.861, 1.894, 10.067]], "O": [[10.71, 1.763, 5.588], [10.171, 0.363, 0.039], [6.056, 8.934, 6.795], [2.619, 2.941, 1.559], [5.143, 9.798, 1.26], [8.641, 7.304, 4.69], [8.138, 9.207, 2.098], [7.583, 0.783, 0.929], [5.468, 2.899, 3.506], [7.943, 3.529, 0.493], [9.893, 1.79, 8.149], [6.987, 1.498, 9.237], [4.092, 7.936, 10.554], [7.242, 6.225, 9.981], [10.621, 3.266, 0.141], [3.223, 5.942, 5.931], [2.565, 8.286, 2.045], [2.661, 3.865, 9.477], [2.353, 9.262, 4.743], [5.831, 5.609, 4.764], [5.598, 4.591, 0.808], [2.648, 0.504, 6.687], [9.7, 6.361, 1.296], [0.254, 10.01, 7.97], [5.123, 1.721, 0.93], [4.869, 0.218, 3.985], [5.373, 3.915, 9.158], [0.51, 7.547, 6.397], [10.686, 8.794, 2.84], [1.51, 5.717, 0.928], [0.053, 3.535, 3.176], [7.944, 4.929, 3.051], [6.319, 7.281, 2.054], [1.281, 4.041, 7.207], [4.505, 6.719, 8.318], [8.303, 1.761, 3.534], [3.69, 5.342, 3.227], [4.229, 3.405, 6.623], [3.214, 8.97, 7.6], [1.576, 1.045, 9.644], [7.939, 4.118, 8.659], [10.476, 8.652, 10.359], [4.897, 10.759, 9.522], [0.338, 0.798, 2.84], [2.655, 0.127, 1.613], [8.326, 10.714, 7.091], [1.128, 6.283, 3.899], [2.375, 2.48, 4.268], [1.765, 6.733, 8.93], [4.848, 8.204, 4.552], [8.667, 7.762, 7.912], [7.084, 9.509, 10.105], [5.557, 0.916, 6.71], [7.03, 5.956, 7.04], [10.01, 5.599, 8.718], [7.442, 3.051, 5.889], [2.2, 9.352, 10.104], [9.781, 4.619, 5.733], [10.09, 9.936, 5.376], [7.378, 10.102, 4.472]], "Zn": [[1.609, 9.928, 3.057], [1.491, 9.355, 6.485], [10.62, 8.012, 4.614], [9.159, 2.894, 4.861], [8.779, 9.708, 0.322], [4.317, 4.36, 4.925]]}}, "run_times": ["r²SCAN response to a field in our DFT code, 4 runs (102 atoms): 26 to 33 s each on one H100."]}